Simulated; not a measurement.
{"formula": "Cs4ThSe4", "space_group": "C2/m", "property": "electric field gradients and quadrupole couplings", "method": {"name": "r²SCAN+rVV10", "program": "dft", "known_error": "In our tests on 74 crystals, 83 quadrupole couplings of various elements lay typically 10% from the measured ones, and within 25% four times in five, though small ones can be far off."}, "notes": ["The gradients are for atoms at rest. Vzz is the tensor's principal value of largest size. A coupling is the size of eQVzz/h, for the isotope's tabulated quadrupole moment Q (Stone, IAEA, INDC(NDS)-0833, 2021). A site's number counts its element's sites in the structure's order.", "Spin–orbit coupling is left out, which can move the gradients at and beside Th. In our tests it moved some heavy elements' by next to nothing, and Bi's in Bi₂Se₃ by over half.", "We haven't compared a gradient at Th with measurement, so the known error doesn't cover it.", "The remaining notes are on the crystal's structure and ground state.", "The gap in r²SCAN+rVV10 is typically 20 to 30% too narrow, by our tests."], "caution": "Some of these results are doubtful; see the notes after them.", "values": {"sites": {"Cs1": {"Vzz_1e21_V_per_m2": 15.9, "asymmetry": 0.73, "Vzz_axis": "at 80° to its shortest bond (to Se)", "isotope": "133Cs", "quadrupole_coupling_size_MHz": 1.31, "highest_NQR_line_MHz": 0.266}, "Cs2": {"Vzz_1e21_V_per_m2": -6.81, "asymmetry": 0.76, "Vzz_axis": "at 56° to its shortest bond (to Se)", "isotope": "133Cs", "quadrupole_coupling_size_MHz": 0.565, "highest_NQR_line_MHz": 0.114}, "Th": {"Vzz_1e21_V_per_m2": 29.4, "asymmetry": 0.98, "isotope": "229Th", "quadrupole_coupling_size_MHz": 2211, "highest_NQR_line_MHz": 587}, "Se1": {"Vzz_1e21_V_per_m2": 4.46, "asymmetry": 0.97}, "Se2": {"Vzz_1e21_V_per_m2": -5.44, "asymmetry": 0.97}}}, "structure": {"cell": {"a": 16.783, "b": 4.73, "c": 9.379, "beta": 110.7}, "sites": [["Cs", "4i", 0.2245, 0, 0.8377], ["Cs", "4i", 0.3857, 0, 0.5216], ["Th", "2a", 0, 0, 0], ["Se", "4i", 0.1564, 0, 0.2549], ["Se", "4i", 0.4362, 0, 0.1352]], "relaxed_in": "r²SCAN+rVV10", "starting_structure": "a calculated one from the Alexandria database"}, "ground_state": {"method": "r²SCAN+rVV10", "program": "dft", "energy_above_hull_meV_per_atom": 54, "magnetic_order": "none"}, "notes_on_the_results": {"notes": ["Where the asymmetry is near 1, Vzz's sign and axis say little.", "The remaining notes are on the crystal's structure and ground state.", "The crystal's relaxation moved far from the starting structure."]}, "run_times": {"this_property": ["r²SCAN+rVV10 single point with electric field gradients (9 atoms, 108 k-points): 16 s on 4 vCPUs (AMD EPYC)."]}}